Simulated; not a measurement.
{"formula": "CuSb2Xe2F16", "space_group": "P2_1/c", "property": "a calculation that gave no result", "of": {"calculation": "magnetocrystalline anisotropy", "settings": {"functional": "r2SCAN", "self-consistent": false}}, "method": {"name": "magnetocrystalline anisotropy, for the crystal as relaxed in r²SCAN+U+rVV10 (U = 3 eV on Cu)", "program": "dft"}, "notes": ["The remaining notes are on the crystal's structure and ground state.", "In our tests on five chlorides and bromides, the gap in r²SCAN with a U was up to 1.5 eV too narrow. We have tested no fluoride, whose gap may be several eV too narrow.", "With spin–orbit coupling a gap in r²SCAN+U+rVV10 is usually too narrow, so it needn't be nearer the real one than the gap without.", "r²SCAN+U+rVV10 can choose the wrong magnetic order, or give one to a crystal that really has none."], "caution": "The crystal's structure or ground state is in some doubt; see the notes after the results.", "structure": {"cell": {"a": 5.454, "b": 14.04, "c": 9.121, "beta": 92.96}, "sites": [["Cu", "2a", 0, 0, 0], ["Sb", "4e", 0.4854, 0.0772, 0.7491], ["Xe", "4e", 0.0023, 0.1669, 0.3439], ["F", "4e", 0.0547, 0.2435, 0.5197], ["F", "4e", 0.0637, 0.5882, 0.3532], ["F", "4e", 0.1768, 0.065, 0.6496], ["F", "4e", 0.2028, 0.5871, 0.638], ["F", "4e", 0.3275, 0.0708, 0.9333], ["F", "4e", 0.3522, 0.587, 0.9266], ["F", "4e", 0.4659, 0.2104, 0.7625], ["F", "4e", 0.4673, 0.0554, 0.2455]], "relaxed_in": "r²SCAN+U+rVV10 (U = 3 eV on Cu)", "starting_structure": "a measured one from the Crystallography Open Database"}, "ground_state": {"method": "r²SCAN+U+rVV10", "program": "dft", "energy_above_hull_meV_per_atom": 1, "magnetic_order": "ferromagnetic", "kind_of_order_is_decided_in_this_method": false}, "notes_on_the_results": {"notes": ["The anisotropy is not settled, since second variation couldn't be solved, and self-consistent runs alone aren't made for an order of so low a symmetry. The finest k-mesh has 20 points, with a smearing of 0.05 eV.", "The remaining notes are on the crystal's structure and ground state.", "Its volume ends 7% smaller than in the measured structure from which it began. The calculation leaves out thermal and zero-point expansion.", "The magnetic order is undecided, since the lowest states are too close to rank with confidence.", "The ground state's band edges weren't searched for again with spin–orbit coupling, so its gap with that may be too wide."]}, "run_times": {"this_calculation": ["r²SCAN single point with force-theorem magnetic anisotropy, stopped by an error (42 atoms, 20 k-points, spin-polarised): 2.5 min on 16 vCPUs (AMD EPYC).", "r²SCAN single point (42 atoms, 20 k-points, spin-polarised): 69 s on 16 vCPUs (AMD EPYC).", "pymatgen, Ewald sums of magnetic dipoles: 1 s on 4 vCPUs (AMD EPYC).", "Together these used 58 vCPU-minutes."]}}